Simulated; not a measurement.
{"formula": "Rb2PmHoS4", "space_group": "P2/m", "property": "band gap", "method": {"name": "HSE06, without phonons or spin–orbit coupling", "program": "our DFT code", "known_error": "In our tests on six semiconductors with 4f electrons in the core, HSE06's gap was narrower than the measured one, mostly an edge of absorption, by 0.35 eV on average and by up to 0.6."}, "notes": ["Real 4f levels can lie within the gap, and absorb light below it.", "Coordinates of k are in the reciprocal axes of the conventional cell.", "The remaining notes are on the crystal's structure and ground state.", "Pm and Ho are calculated as trivalent, with their 4f electrons held in the core, so those moments and levels are left out. Their PAW files are pslibrary's, regenerated with an added f projector that was set by agreement with VASP."], "structure": {"cell": {"a": 7.085, "b": 4.089, "c": 7.975, "beta": 107.21}, "sites": [["Rb", "1a", 0, 0, 0], ["Rb", "1e", 0.5, 0.5, 0], ["Pm", "1f", 0, 0.5, 0.5], ["Ho", "1g", 0.5, 0, 0.5], ["S", "2m", 0.24, 0, 0.6973], ["S", "2n", 0.2759, 0.5, 0.3058]], "relaxed_in": "r²SCAN+rVV10", "starting_structure": "a calculated one from the Alexandria database"}, "values": {"band_gap_eV": 3.14, "gap_type": "direct", "valence_top_at": "Γ", "conduction_bottom_at": "Γ", "least_direct_gap_eV": 3.14}, "ground_state": {"method": "r²SCAN+rVV10", "program": "our DFT code", "energy_above_hull_meV_per_atom": 5, "band_gap_eV": 2.54, "magnetic_order_without_4f_moments": "none"}, "notes_on_the_results": {"notes": ["The conduction bands are as low at the zone-boundary point k = (0.5, 0.5, −0.5), to within 0.01 eV."]}, "run_times": {"this_property": ["Our DFT code, HSE06 single point with band energies (8 atoms, 50 k-points, bands at 5 k-points): 2.6 min on 16 vCPUs (Intel Xeon)."]}}